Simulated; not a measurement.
{"series": "exchange with a surface group, as the site's atoms change (reaction: GaCl₃(g) + H* → GaCl₂* + HCl(g); crystal: Ge; face: (001)-2×1; cover of the other sites: H)", "what_changes": "the site's atoms", "about": "These values are gathered from the members' own records, and the series may have further members that aren't given here. A pair of members is compared in the methods that have both. The methods disagree on it if two put it in opposite orders, each by more than any stated margin, and it's otherwise too close to tell if one is within that margin. Signs are counted likewise. A percentage is null where the mean size is within the margin. Agreement between methods doesn't show that they're right.", "quantities": [{"quantity": "the barrier from the lowest earlier minimum on the surface to the saddle, in eV", "methods_and_checks": [{"for": ["at a surface Ge atom"], "about": "Plane-wave PAW DFT on slabs in the DFT code, with no zero-point terms. A learned potential proposed the structures, r²SCAN+rVV10 converged them, and any other method is a single point on those. This sort of step hasn't been checked against measurements. Where 17 of our saddles' energies from the gas were set against experiments, mostly for small molecules on silicon and metals, r²SCAN+rVV10 was off by 0.38 eV on average (70% of their mean size), and too low in 16. On the same structures the error was 0.30 eV (55%) in rev-vdW-DF2, 0.28 eV (51%) in RPBE. RPBE has no dispersion term, so can put a state that dispersion binds, as it does a large adsorbed molecule, far too high. The methods' agreement is therefore also counted without it. A value “on a cluster” is a hybrid's on the slab, corrected to the named method on a cluster that is cut from it, and so isn't independent of that hybrid's."}, {"for": ["at a surface Sn atom next to Ge"], "about": "Plane-wave PAW DFT on slabs in the DFT code, with no zero-point terms. A learned potential proposed the structures, r²SCAN+rVV10 converged them, and any other method is a single point on those. This sort of step hasn't been checked against measurements. Where 17 of our saddles' energies from the gas were set against experiments, mostly for small molecules on silicon and metals, r²SCAN+rVV10 was off by 0.38 eV on average (70% of their mean size), and too low in 16. On the same structures the error was 0.30 eV (55%) in rev-vdW-DF2, 0.28 eV (51%) in RPBE. RPBE has no dispersion term, so can put a state that dispersion binds, as it does a large adsorbed molecule, far too high. The methods' agreement is therefore also counted without it."}], "members": [{"member": "at a surface Ge atom", "note": "Its own record lists a doubt.", "r²SCAN+rVV10": 1.14, "CCSD(T) on a cluster": 1.39, "HSE06-D3(BJ)": 1.17, "rev-vdW-DF2": 1.05, "RPBE": 1.01, "ωB97M-V": 1.43}, {"member": "at a surface Sn atom next to Ge", "r²SCAN+rVV10": 1.08, "HSE06-D3(BJ)": 1.12, "rev-vdW-DF2": 0.9, "RPBE": 0.76, "ωB97M-V": 1.38}], "agreement": {"margin": 0.03, "all methods but CCSD(T) on a cluster and RPBE": {"on_each_member's_sign": {"agree": 2, "disagree": 0}, "on_each_pair's_order": {"agree": 1, "disagree": 0}}, "all methods": {"on_each_member's_sign": {"agree": 2, "disagree": 0}, "on_each_pair's_order": {"agree": 1, "disagree": 0}}, "HSE06-D3(BJ) against r²SCAN+rVV10": {"on_each_member's_sign": {"agree": 2, "disagree": 0}, "on_each_pair's_order": {"agree": 1, "disagree": 0}, "mean_difference": 0.035, "mean_absolute_difference_as_percent_of_the_mean_size": 3.2, "mean_absolute_difference_in_changes_between_members_as_percent_of_their_mean_size": 16.7}, "rev-vdW-DF2 against r²SCAN+rVV10": {"on_each_member's_sign": {"agree": 2, "disagree": 0}, "on_each_pair's_order": {"agree": 1, "disagree": 0}, "mean_difference": -0.135, "mean_absolute_difference_as_percent_of_the_mean_size": 12.2, "mean_absolute_difference_in_changes_between_members_as_percent_of_their_mean_size": 150.0}, "ωB97M-V against r²SCAN+rVV10": {"on_each_member's_sign": {"agree": 2, "disagree": 0}, "on_each_pair's_order": {"agree": 1, "disagree": 0}, "mean_difference": 0.295, "mean_absolute_difference_as_percent_of_the_mean_size": 26.6, "mean_absolute_difference_in_changes_between_members_as_percent_of_their_mean_size": 16.7}, "RPBE against r²SCAN+rVV10": {"on_each_member's_sign": {"agree": 2, "disagree": 0}, "on_each_pair's_order": {"agree": 1, "disagree": 0}, "mean_difference": -0.225, "mean_absolute_difference_as_percent_of_the_mean_size": 20.3, "mean_absolute_difference_in_changes_between_members_as_percent_of_their_mean_size": 316.7}}}, {"quantity": "the largest rise on the whole way from the reactants to the products, any desorption included, in eV", "methods_and_checks": [{"for": ["at a surface Ge atom"], "about": "Plane-wave PAW DFT on slabs in the DFT code, with no zero-point terms. A learned potential proposed the structures, r²SCAN+rVV10 converged them, and any other method is a single point on those. This sort of step hasn't been checked against measurements. Where 17 of our saddles' energies from the gas were set against experiments, mostly for small molecules on silicon and metals, r²SCAN+rVV10 was off by 0.38 eV on average (70% of their mean size), and too low in 16. On the same structures the error was 0.30 eV (55%) in rev-vdW-DF2, 0.28 eV (51%) in RPBE. RPBE has no dispersion term, so can put a state that dispersion binds, as it does a large adsorbed molecule, far too high. The methods' agreement is therefore also counted without it. A value “on a cluster” is a hybrid's on the slab, corrected to the named method on a cluster that is cut from it, and so isn't independent of that hybrid's."}, {"for": ["at a surface Sn atom next to Ge"], "about": "Plane-wave PAW DFT on slabs in the DFT code, with no zero-point terms. A learned potential proposed the structures, r²SCAN+rVV10 converged them, and any other method is a single point on those. This sort of step hasn't been checked against measurements. Where 17 of our saddles' energies from the gas were set against experiments, mostly for small molecules on silicon and metals, r²SCAN+rVV10 was off by 0.38 eV on average (70% of their mean size), and too low in 16. On the same structures the error was 0.30 eV (55%) in rev-vdW-DF2, 0.28 eV (51%) in RPBE. RPBE has no dispersion term, so can put a state that dispersion binds, as it does a large adsorbed molecule, far too high. The methods' agreement is therefore also counted without it."}], "members": [{"member": "at a surface Ge atom", "note": "Its own record lists a doubt.", "r²SCAN+rVV10": 1.14, "CCSD(T) on a cluster": 1.39, "HSE06-D3(BJ)": 1.17, "rev-vdW-DF2": 1.05, "RPBE": 1.13, "ωB97M-V": 1.43}, {"member": "at a surface Sn atom next to Ge", "r²SCAN+rVV10": 1.08, "HSE06-D3(BJ)": 1.12, "rev-vdW-DF2": 0.9, "RPBE": 0.76, "ωB97M-V": 1.38}], "agreement": {"margin": 0.03, "all methods but CCSD(T) on a cluster and RPBE": {"on_each_member's_sign": {"agree": 2, "disagree": 0}, "on_each_pair's_order": {"agree": 1, "disagree": 0}}, "all methods": {"on_each_member's_sign": {"agree": 2, "disagree": 0}, "on_each_pair's_order": {"agree": 1, "disagree": 0}}, "HSE06-D3(BJ) against r²SCAN+rVV10": {"on_each_member's_sign": {"agree": 2, "disagree": 0}, "on_each_pair's_order": {"agree": 1, "disagree": 0}, "mean_difference": 0.035, "mean_absolute_difference_as_percent_of_the_mean_size": 3.2, "mean_absolute_difference_in_changes_between_members_as_percent_of_their_mean_size": 16.7}, "rev-vdW-DF2 against r²SCAN+rVV10": {"on_each_member's_sign": {"agree": 2, "disagree": 0}, "on_each_pair's_order": {"agree": 1, "disagree": 0}, "mean_difference": -0.135, "mean_absolute_difference_as_percent_of_the_mean_size": 12.2, "mean_absolute_difference_in_changes_between_members_as_percent_of_their_mean_size": 150.0}, "ωB97M-V against r²SCAN+rVV10": {"on_each_member's_sign": {"agree": 2, "disagree": 0}, "on_each_pair's_order": {"agree": 1, "disagree": 0}, "mean_difference": 0.295, "mean_absolute_difference_as_percent_of_the_mean_size": 26.6, "mean_absolute_difference_in_changes_between_members_as_percent_of_their_mean_size": 16.7}, "RPBE against r²SCAN+rVV10": {"on_each_member's_sign": {"agree": 2, "disagree": 0}, "on_each_pair's_order": {"agree": 1, "disagree": 0}, "mean_difference": -0.165, "mean_absolute_difference_as_percent_of_the_mean_size": 14.9, "mean_absolute_difference_in_changes_between_members_as_percent_of_their_mean_size": 516.7}}}, {"quantity": "the saddle's energy from the gas, in eV", "methods_and_checks": [{"for": ["at a surface Ge atom"], "about": "Plane-wave PAW DFT on slabs in the DFT code, with no zero-point terms. A learned potential proposed the structures, r²SCAN+rVV10 converged them, and any other method is a single point on those. This sort of step hasn't been checked against measurements. Where 17 of our saddles' energies from the gas were set against experiments, mostly for small molecules on silicon and metals, r²SCAN+rVV10 was off by 0.38 eV on average (70% of their mean size), and too low in 16. On the same structures the error was 0.30 eV (55%) in rev-vdW-DF2, 0.28 eV (51%) in RPBE. RPBE has no dispersion term, so can put a state that dispersion binds, as it does a large adsorbed molecule, far too high. The methods' agreement is therefore also counted without it. A value “on a cluster” is a hybrid's on the slab, corrected to the named method on a cluster that is cut from it, and so isn't independent of that hybrid's."}, {"for": ["at a surface Sn atom next to Ge"], "about": "Plane-wave PAW DFT on slabs in the DFT code, with no zero-point terms. A learned potential proposed the structures, r²SCAN+rVV10 converged them, and any other method is a single point on those. This sort of step hasn't been checked against measurements. Where 17 of our saddles' energies from the gas were set against experiments, mostly for small molecules on silicon and metals, r²SCAN+rVV10 was off by 0.38 eV on average (70% of their mean size), and too low in 16. On the same structures the error was 0.30 eV (55%) in rev-vdW-DF2, 0.28 eV (51%) in RPBE. RPBE has no dispersion term, so can put a state that dispersion binds, as it does a large adsorbed molecule, far too high. The methods' agreement is therefore also counted without it."}], "members": [{"member": "at a surface Ge atom", "note": "Its own record lists a doubt.", "r²SCAN+rVV10": 0.31, "CCSD(T) on a cluster": 0.58, "HSE06-D3(BJ)": 0.2, "rev-vdW-DF2": 0.32, "RPBE": 1.13, "ωB97M-V": 0.61}, {"member": "at a surface Sn atom next to Ge", "r²SCAN+rVV10": 0.15, "HSE06-D3(BJ)": 0.07, "rev-vdW-DF2": 0.09, "RPBE": 0.76, "ωB97M-V": 0.49}], "agreement": {"margin": 0.03, "all methods but CCSD(T) on a cluster and RPBE": {"on_each_member's_sign": {"agree": 2, "disagree": 0}, "on_each_pair's_order": {"agree": 1, "disagree": 0}}, "all methods": {"on_each_member's_sign": {"agree": 2, "disagree": 0}, "on_each_pair's_order": {"agree": 1, "disagree": 0}}, "HSE06-D3(BJ) against r²SCAN+rVV10": {"on_each_member's_sign": {"agree": 2, "disagree": 0}, "on_each_pair's_order": {"agree": 1, "disagree": 0}, "mean_difference": -0.095, "mean_absolute_difference_as_percent_of_the_mean_size": 41.3, "mean_absolute_difference_in_changes_between_members_as_percent_of_their_mean_size": 18.8}, "rev-vdW-DF2 against r²SCAN+rVV10": {"on_each_member's_sign": {"agree": 2, "disagree": 0}, "on_each_pair's_order": {"agree": 1, "disagree": 0}, "mean_difference": -0.025, "mean_absolute_difference_as_percent_of_the_mean_size": 15.2, "mean_absolute_difference_in_changes_between_members_as_percent_of_their_mean_size": 43.8}, "ωB97M-V against r²SCAN+rVV10": {"on_each_member's_sign": {"agree": 2, "disagree": 0}, "on_each_pair's_order": {"agree": 1, "disagree": 0}, "mean_difference": 0.32, "mean_absolute_difference_as_percent_of_the_mean_size": 139.1, "mean_absolute_difference_in_changes_between_members_as_percent_of_their_mean_size": 25.0}, "RPBE against r²SCAN+rVV10": {"on_each_member's_sign": {"agree": 2, "disagree": 0}, "on_each_pair's_order": {"agree": 1, "disagree": 0}, "mean_difference": 0.715, "mean_absolute_difference_as_percent_of_the_mean_size": 310.9, "mean_absolute_difference_in_changes_between_members_as_percent_of_their_mean_size": 131.2}}}, {"quantity": "the adsorption energy, in eV", "methods_and_checks": [{"for": ["at a surface Ge atom"], "about": "Plane-wave PAW DFT on slabs in the DFT code, with no zero-point terms. A learned potential proposed the structures, r²SCAN+rVV10 converged them, and any other method is a single point on those. This sort of step hasn't been checked against measurements. Where 17 of our saddles' energies from the gas were set against experiments, mostly for small molecules on silicon and metals, r²SCAN+rVV10 was off by 0.38 eV on average (70% of their mean size), and too low in 16. On the same structures the error was 0.30 eV (55%) in rev-vdW-DF2, 0.28 eV (51%) in RPBE. RPBE has no dispersion term, so can put a state that dispersion binds, as it does a large adsorbed molecule, far too high. The methods' agreement is therefore also counted without it. A value “on a cluster” is a hybrid's on the slab, corrected to the named method on a cluster that is cut from it, and so isn't independent of that hybrid's."}, {"for": ["at a surface Sn atom next to Ge"], "about": "Plane-wave PAW DFT on slabs in the DFT code, with no zero-point terms. A learned potential proposed the structures, r²SCAN+rVV10 converged them, and any other method is a single point on those. This sort of step hasn't been checked against measurements. Where 17 of our saddles' energies from the gas were set against experiments, mostly for small molecules on silicon and metals, r²SCAN+rVV10 was off by 0.38 eV on average (70% of their mean size), and too low in 16. On the same structures the error was 0.30 eV (55%) in rev-vdW-DF2, 0.28 eV (51%) in RPBE. RPBE has no dispersion term, so can put a state that dispersion binds, as it does a large adsorbed molecule, far too high. The methods' agreement is therefore also counted without it."}], "members": [{"member": "at a surface Ge atom", "note": "Its own record lists a doubt.", "r²SCAN+rVV10": -0.83, "CCSD(T) on a cluster": -0.81, "HSE06-D3(BJ)": -0.97, "rev-vdW-DF2": -0.73, "RPBE": 0.12, "ωB97M-V": -0.82}, {"member": "at a surface Sn atom next to Ge", "r²SCAN+rVV10": -0.93, "HSE06-D3(BJ)": -1.05, "rev-vdW-DF2": -0.81, "RPBE": 0.0, "ωB97M-V": -0.89}], "agreement": {"margin": 0.03, "all methods but CCSD(T) on a cluster and RPBE": {"on_each_member's_sign": {"agree": 2, "disagree": 0}, "on_each_pair's_order": {"agree": 1, "disagree": 0}}, "all methods": {"on_each_member's_sign": {"agree": 0, "disagree": 1, "too_close_to_tell": 1}, "on_each_pair's_order": {"agree": 1, "disagree": 0}}, "HSE06-D3(BJ) against r²SCAN+rVV10": {"on_each_member's_sign": {"agree": 2, "disagree": 0}, "on_each_pair's_order": {"agree": 1, "disagree": 0}, "mean_difference": -0.13, "mean_absolute_difference_as_percent_of_the_mean_size": 14.8, "mean_absolute_difference_in_changes_between_members_as_percent_of_their_mean_size": 20.0}, "rev-vdW-DF2 against r²SCAN+rVV10": {"on_each_member's_sign": {"agree": 2, "disagree": 0}, "on_each_pair's_order": {"agree": 1, "disagree": 0}, "mean_difference": 0.11, "mean_absolute_difference_as_percent_of_the_mean_size": 12.5, "mean_absolute_difference_in_changes_between_members_as_percent_of_their_mean_size": 20.0}, "ωB97M-V against r²SCAN+rVV10": {"on_each_member's_sign": {"agree": 2, "disagree": 0}, "on_each_pair's_order": {"agree": 1, "disagree": 0}, "mean_difference": 0.025, "mean_absolute_difference_as_percent_of_the_mean_size": 2.8, "mean_absolute_difference_in_changes_between_members_as_percent_of_their_mean_size": 30.0}, "RPBE against r²SCAN+rVV10": {"on_each_member's_sign": {"agree": 0, "disagree": 1, "too_close_to_tell": 1}, "on_each_pair's_order": {"agree": 1, "disagree": 0}, "mean_difference": 0.94, "mean_absolute_difference_as_percent_of_the_mean_size": 106.8, "mean_absolute_difference_in_changes_between_members_as_percent_of_their_mean_size": 20.0}}}, {"quantity": "the reaction energy, in eV", "methods_and_checks": [{"for": ["at a surface Ge atom"], "about": "Plane-wave PAW DFT on slabs in the DFT code, with no zero-point terms. A learned potential proposed the structures, r²SCAN+rVV10 converged them, and any other method is a single point on those. This sort of step hasn't been checked against measurements. Where 17 of our saddles' energies from the gas were set against experiments, mostly for small molecules on silicon and metals, r²SCAN+rVV10 was off by 0.38 eV on average (70% of their mean size), and too low in 16. On the same structures the error was 0.30 eV (55%) in rev-vdW-DF2, 0.28 eV (51%) in RPBE. RPBE has no dispersion term, so can put a state that dispersion binds, as it does a large adsorbed molecule, far too high. The methods' agreement is therefore also counted without it. A value “on a cluster” is a hybrid's on the slab, corrected to the named method on a cluster that is cut from it, and so isn't independent of that hybrid's."}, {"for": ["at a surface Sn atom next to Ge"], "about": "Plane-wave PAW DFT on slabs in the DFT code, with no zero-point terms. A learned potential proposed the structures, r²SCAN+rVV10 converged them, and any other method is a single point on those. This sort of step hasn't been checked against measurements. Where 17 of our saddles' energies from the gas were set against experiments, mostly for small molecules on silicon and metals, r²SCAN+rVV10 was off by 0.38 eV on average (70% of their mean size), and too low in 16. On the same structures the error was 0.30 eV (55%) in rev-vdW-DF2, 0.28 eV (51%) in RPBE. RPBE has no dispersion term, so can put a state that dispersion binds, as it does a large adsorbed molecule, far too high. The methods' agreement is therefore also counted without it."}], "members": [{"member": "at a surface Ge atom", "note": "Its own record lists a doubt.", "r²SCAN+rVV10": 0.02, "CCSD(T) on a cluster": -0.04, "HSE06-D3(BJ)": -0.19, "rev-vdW-DF2": -0.08, "RPBE": 0.24, "ωB97M-V": 0.0}, {"member": "at a surface Sn atom next to Ge", "r²SCAN+rVV10": -0.07, "HSE06-D3(BJ)": -0.27, "rev-vdW-DF2": -0.19, "RPBE": 0.05, "ωB97M-V": -0.08}], "agreement": {"margin": 0.03, "all methods but CCSD(T) on a cluster and RPBE": {"on_each_member's_sign": {"agree": 1, "disagree": 0, "too_close_to_tell": 1}, "on_each_pair's_order": {"agree": 1, "disagree": 0}}, "all methods": {"on_each_member's_sign": {"agree": 0, "disagree": 2}, "on_each_pair's_order": {"agree": 1, "disagree": 0}}, "HSE06-D3(BJ) against r²SCAN+rVV10": {"on_each_member's_sign": {"agree": 1, "disagree": 0, "too_close_to_tell": 1}, "on_each_pair's_order": {"agree": 1, "disagree": 0}, "mean_difference": -0.205, "mean_absolute_difference_as_percent_of_the_mean_size": 455.6, "mean_absolute_difference_in_changes_between_members_as_percent_of_their_mean_size": 11.1}, "rev-vdW-DF2 against r²SCAN+rVV10": {"on_each_member's_sign": {"agree": 1, "disagree": 0, "too_close_to_tell": 1}, "on_each_pair's_order": {"agree": 1, "disagree": 0}, "mean_difference": -0.11, "mean_absolute_difference_as_percent_of_the_mean_size": 244.4, "mean_absolute_difference_in_changes_between_members_as_percent_of_their_mean_size": 22.2}, "ωB97M-V against r²SCAN+rVV10": {"on_each_member's_sign": {"agree": 1, "disagree": 0, "too_close_to_tell": 1}, "on_each_pair's_order": {"agree": 1, "disagree": 0}, "mean_difference": -0.015, "mean_absolute_difference_as_percent_of_the_mean_size": 33.3, "mean_absolute_difference_in_changes_between_members_as_percent_of_their_mean_size": 11.1}, "RPBE against r²SCAN+rVV10": {"on_each_member's_sign": {"agree": 0, "disagree": 1, "too_close_to_tell": 1}, "on_each_pair's_order": {"agree": 1, "disagree": 0}, "mean_difference": 0.17, "mean_absolute_difference_as_percent_of_the_mean_size": 377.8, "mean_absolute_difference_in_changes_between_members_as_percent_of_their_mean_size": 111.1}}}]}